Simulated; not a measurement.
{"formula": "Ir2GaAl", "space_group": "Fm-3m", "property": "optical response and colour of a metal", "method": {"name": "r²SCAN", "program": "dft", "known_error": "In our tests on 21 metals, its reflectance near 633 nm missed the measured one by 4 percentage points in the median, but by 19 to 28 in copper, TiN and AuAl₂, and in an earlier test by 38 in VN."}, "notes": ["The spectrum is that of independent particles, without local fields or spin–orbit coupling. The free electrons' damping isn't calculated, but taken as 0.1 eV. The transitions between bands are smeared by 0.1 eV, and their lifetimes, which would smooth peaks and dips, are left out.", "A reflectance is a flat surface's at normal incidence, and the colour is that of its mirror reflection in daylight. They and ε are means over polarisations. The film is free-standing and has that mean ε, and the sunlight is AM1.5G. The sphere is far smaller than the wavelength, and a value for a range is a mean over photon energy.", "The lowest plasmon is taken as the first energy at which ε₁ rises through zero with an ε₂ under 2, or under 5 if that zero is sharp. The strongest peak of energy loss can lie far higher. Over 8 eV ε₁ often grazes zero, so the plasmon can be many eV wide, and another zero could have counted. Its energy hasn't been tested against measurement."], "values": {"unscreened_plasma_energy_of_free_electrons_eV": 4.56, "lowest_plasmon_eV": 20.04, "interband_onset_eV": null, "reflectance_percent": {"450 nm": 41, "550 nm": 43, "633 nm": 47, "650 nm": 47}, "permittivity_at_633_nm": {"ε1": 3.0, "ε2": 16}, "interband_ε2": {"0.5 eV": 14, "0.75 eV": 27, "1 eV": 27, "1.25 eV": 22, "1.5 eV": 20, "2 eV": 15, "3 eV": 14, "5 eV": 7.5}, "colour_CIELAB": {"L*": 72, "a*": 3, "b*": 2, "C*": 4}, "sunlight_absorbed_by_an_opaque_piece_percent": 49, "daylight_through_a_10_nm_film_percent": 31, "absorption_of_a_small_sphere_in_water_um2_per_um3": {"400 to 700 nm": 14, "700 to 1350 nm": 6.2}, "mean_interband_ε2_from_800_to_2500_nm": 23}, "structure": {"cell": {"a": 6.017}, "sites": [["Ir", "8c", 0.25, 0.25, 0.25], ["Ga", "4a", 0, 0, 0], ["Al", "4b", 0.5, 0.5, 0.5]], "relaxed_in": "r²SCAN", "starting_structure": "a calculated one from the Materials Project"}, "ground_state": {"method": "r²SCAN", "program": "dft", "energy_above_hull_meV_per_atom": 16, "magnetic_order": "none"}, "notes_on_the_results": {"notes": ["The mean ε₁ first rises through zero at 0.97 eV, but with an ε₂ of 30 that is too damped to count as a plasmon. The lowest zero that is sharp, or has little loss, is the plasmon at 20.04 eV.", "Up to 8 eV, the mean ε₂ of the transitions between bands has local peaks of 28 at 0.9 eV and 15 at 4.0 eV. It is already over 1 at 0.3 eV, the lowest energy that is looked at, so no onset is given. A clear window, in which it stays under 1 just above the plasmon, is looked for only where the plasmon lies under 5 eV.", "The absorption of a small sphere of it in water has no strong, clear peak between 0.5 and 5 eV, but rises to 56 μm² per μm³ by 5 eV. The sphere's plasmon needs ε₁ near −3.5 and a small ε₂."]}, "run_times": {"this_property": ["r²SCAN single point with independent-particle optics (4 atoms, 10×10×10 k-mesh, 54 bands, k·p interpolation between the k-points): 41 s on 4 vCPUs (AMD EPYC)."]}}